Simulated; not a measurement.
{"reaction": "Cr(CO)3 → Cr(CO)2 + CO", "what": "Loss of CO from tricarbonylchromium as a neutral molecule, in the gas", "ligands": {"CO": "carbonyl"}, "about": "Each species is calculated as one uncharged molecule in vacuum, in its lowest form found, whatever its form in a real solid, liquid or vapour. Molecules are chosen to fill series, and some have never been made.", "series": ["Loss of CO from M(CO)3 as a neutral molecule, in the gas", "Loss of CO from Cr(CO)ₙ as a neutral molecule, in the gas"], "method": {"program": "The DFT code, in Gaussian basis sets, with all electrons and scalar relativity (X2C).", "structures": "Shapes, conformers and spins were searched with the learned potential OrbMol-v2. The lowest few of each spin were then relaxed in PBE0-D3(BJ), which also gave the harmonic vibrations. That used x2c-TZVPPall on C and H, and the energies' basis on other atoms.", "energies": "Single points on those structures, each with a search for lower electronic states, in x2c-TZVPPall (quadruple zeta from K on) with added diffuse functions, and with no counterpoise correction. Open shells are unrestricted, and so is a singlet where that lowers it. Each species has the spin that is lowest in ωB97M-V, which is the main method. ωB97M(2) is a double hybrid. Its second-order term can fail badly for a partly filled d shell, above all in the first row.", "CCSD(T)": "On restricted Hartree–Fock orbitals, in x2c-TZVPPall, plus MP2's change on going to x2c-QZVPPall with added diffuse functions. Hf to Hg instead have cc-pwCVTZ-PP and cc-pwCVQZ-PP, with core potentials. The valence is correlated, with any shells just under it, and the rest is frozen. It isn't extrapolated to a complete basis. Where CCSD(T)'s reference wasn't Hartree–Fock's lowest determinant, both runs of MP2 kept that reference, by maximum overlap. ", "thermal_terms": "An ideal gas at 1 bar, of rigid rotors with PBE0-D3(BJ)'s unscaled harmonic vibrations. The entropy of modes under about 100 cm⁻¹ is damped by Grimme's formula. Only one conformer counts, so entropies and free energies of floppy molecules are rough. All the methods share these terms, and the spin–orbit shift.", "charges_and_bond_orders": "Intrinsic charges and spin populations come from the DFT code's own form of intrinsic atomic orbitals, and bond orders are Wiberg–Mayer indices in similar orbitals.", "spin_orbit_coupling": "Only degenerate radicals' first-order lowering is counted, from their PBE0 orbitals, or for a free atom from the DFT code's built-in PBE atom."}, "check_against_measurements": "On 25 measured binding enthalpies of neutral ligands (mostly CO on transition metals, and amines and ethers on group 13), ωB97M-V is off by a mean of 13 kJ/mol (12%), and misses the marks that were set beforehand. Its changes between like molecules are 52% off, and 23 of the 27 clear ones have the right sign. The other methods' mean errors are PBE0-D3(BJ) 14% (a miss), r²SCAN-D4 17% (a miss), ωB97M(2) 27% (a miss), CCSD(T) 9.9% on 18. CCSD(T)'s leaves out 2 cases with a free Cu atom or opposed spins, withheld by a rule made after this check showed that such values can be far off.", "check_of_the_search": "Of 139 random reactions that were searched again, with 2.5 times the effort and other random starts, 0 of 263 species and 2 of 32 saddles came out over 4 kJ/mol lower. The largest fall in a barrier was 41 kJ/mol (13%). The reaction enthalpies moved by a mean of 0.1 kJ/mol (0.04%). That leaves out 1 whose repeat hadn't ended.", "doubts": ["Some of these results are doubtful; see the notes after them."], "products_less_reactants": {"enthalpy_at_298_K_kJ_per_mol": {"ωB97M-V": 114.6, "PBE0-D3(BJ)": 123.2, "r²SCAN-D4": 137.6, "ωB97M(2)": 144.4, "CCSD(T)": 124.7}, "agreement": "The 5 values agree on its sign. They span 30 kJ/mol, or 26% of ωB97M-V's.", "its_parts_kJ_per_mol": {"ωB97M-V electronic energy": 120.7, "spin–orbit shift": -1.1, "PBE0-D3(BJ) zero-point energy": -8.4, "heating to 298 K": 3.4}, "PBE0-D3(BJ)_entropy_at_298_K_J_per_mol_K": 128, "ωB97M-V_Gibbs_energy_at_1_bar_kJ_per_mol": {"298 K": 76, "500 K": 50, "700 K": 23}, "D3(BJ)_dispersion's_part_of_PBE0's_value_kJ_per_mol": 6.0}, "the_broken_bond_in_PBE0-D3(BJ)": {"ligand": "CO", "distances_Å": {"Cr–C": 1.97}, "bond_order": 0.74, "relaxed_force_constant_N_per_m": 175, "ligand's_intrinsic_charge_e": -0.18, "ligand's_Bader_charge_e": -0.31, "electronic_energy_to_part_the_unrelaxed_fragments_kJ_per_mol": 152, "their_relaxation_afterwards_kJ_per_mol": {"the rest": -21, "the ligand": -1}}, "ceilings_on_the_rate": {"method": "A rough ceiling, as no path was searched: the equilibrium constant, times the rate at which the two products would rejoin if every collision of hard spheres 5 Å across did so, and at most kT/h. A barrier to rejoining, a change of spin or the need to line up makes the real rate lower, perhaps by powers of ten. It's the forward rate alone, in the high-pressure limit, so a small molecule at a reactor's pressure can be far slower, and a surface far faster. The rates aren't checked against measurements, and an error of 10 kJ/mol changes one 8-fold at 300 °C. The methods share their entropies, whose error can be tenfold too, and isn't in the spread.", "200 °C": {"log10_of_the_rate_per_s": {"ωB97M-V": 4.0, "PBE0-D3(BJ)": 3.1, "r²SCAN-D4": 1.5, "ωB97M(2)": 0.7, "CCSD(T)": 2.9}, "spread_across_methods_in_powers_of_ten": 3.3, "in_ωB97M-V": {"set_by": "the products' parting", "ΔH_kJ_per_mol": 114, "log10_of_the_prefactor_of_exp(−ΔH/RT)_per_s": 16.6}}, "300 °C": {"log10_of_the_rate_per_s": {"ωB97M-V": 6.2, "PBE0-D3(BJ)": 5.4, "r²SCAN-D4": 4.1, "ωB97M(2)": 3.5, "CCSD(T)": 5.3}, "spread_across_methods_in_powers_of_ten": 2.7, "in_ωB97M-V": {"set_by": "the products' parting", "ΔH_kJ_per_mol": 113, "log10_of_the_prefactor_of_exp(−ΔH/RT)_per_s": 16.6}}, "400 °C": {"log10_of_the_rate_per_s": {"ωB97M-V": 7.7, "PBE0-D3(BJ)": 7.1, "r²SCAN-D4": 6.0, "ωB97M(2)": 5.4, "CCSD(T)": 7.0}, "spread_across_methods_in_powers_of_ten": 2.3, "in_ωB97M-V": {"set_by": "the products' parting", "ΔH_kJ_per_mol": 113, "log10_of_the_prefactor_of_exp(−ΔH/RT)_per_s": 16.5}}}, "species": [{"species": "Cr(CO)3", "name": "tricarbonylchromium", "formula": "C3CrO3", "spin": "quintet", "⟨S²⟩_in_ωB97M-V": 6.099, "spins_tried": ["singlet", "triplet", "quintet"], "electronic_energies_of_other_low_spins_over_this_one_kJ_per_mol": {"singlet": {"ωB97M-V": 16.8, "PBE0-D3(BJ)": 16.7, "r²SCAN-D4": -20.3, "ωB97M(2)": -97.3}, "triplet": {"ωB97M-V": 45.1, "PBE0-D3(BJ)": 34.9, "r²SCAN-D4": 19.8, "ωB97M(2)": 1.4}}, "starts_relaxed": {"by the learned potential": 54, "by DFT, until clearly higher": 16}, "in_PBE0-D3(BJ)": {"bonds_to_the_centre": [{"ligand": "CO", "count": 2, "distances_Å": {"Cr–C": 1.97}, "bond_order": 0.74, "relaxed_force_constant_N_per_m": 175, "ligand's_intrinsic_charge_e": -0.18}, {"ligand": "CO", "count": 1, "distances_Å": {"Cr–C": 1.951}, "bond_order": 0.73, "relaxed_force_constant_N_per_m": 181, "ligand's_intrinsic_charge_e": -0.24}], "angles_degrees": {"C–Cr–C": [102, 156]}, "centre's_charge_e": {"intrinsic": 0.59, "Bader": 0.95}, "centre's_intrinsic_spin_population": 3.79, "dipole_moment_D": 0.92, "highest_filled_level_eV": -5.12, "orbital_gap_eV": 2.23, "zero_point_energy_kJ_per_mol": 58.4, "entropy_at_298_K_J_per_mol_K": 387, "strongest_harmonic_infrared_bands_[cm⁻¹,km/mol]": [[402, 32], [476, 50], [507, 88], [2048, 1251], [2066, 2679]], "atoms_Å": "Cr 0.000 0.000 0.000; C 1.018 -0.599 -1.577; O 1.614 -0.902 -2.498; C 0.097 1.941 -0.165; O 0.154 3.079 -0.262; C -1.060 -0.220 1.646; O -1.676 -0.303 2.600"}}, {"species": "Cr(CO)2", "name": "dicarbonylchromium", "formula": "C2CrO2", "spin": "quintet", "⟨S²⟩_in_ωB97M-V": 6.474, "spins_tried": ["singlet", "triplet", "quintet"], "electronic_energies_of_other_low_spins_over_this_one_kJ_per_mol": {"broken-symmetry triplet (a mixture of spins, with ⟨S²⟩ = 2.42 in ωB97M-V)": {"ωB97M-V": 52.9, "PBE0-D3(BJ)": 63.6, "r²SCAN-D4": 53.7, "ωB97M(2)": 9.0}}, "starts_relaxed": {"by the learned potential": 54, "by DFT, until clearly higher": 15}, "in_PBE0-D3(BJ)": {"bonds_to_the_centre": [{"ligand": "CO", "count": 2, "distances_Å": {"Cr–C": 1.968}, "bond_order": 0.77, "relaxed_force_constant_N_per_m": 176, "ligand's_intrinsic_charge_e": -0.2}], "angles_degrees": {"C–Cr–C": [180]}, "centre's_charge_e": {"intrinsic": 0.41, "Bader": 0.77}, "centre's_intrinsic_spin_population": 4.34, "dipole_moment_D": 0.0, "highest_filled_level_eV": -4.15, "orbital_gap_eV": 1.8, "zero_point_energy_kJ_per_mol": 36.6, "entropy_at_298_K_J_per_mol_K": 318, "strongest_harmonic_infrared_bands_[cm⁻¹,km/mol]": [[359, 4], [436, 2], [508, 1], [1674, 27724]], "atoms_Å": "Cr 0.000 0.000 0.000; C 1.844 -0.154 0.671; O 2.917 -0.246 1.061; C -1.845 0.156 -0.670; O -2.918 0.250 -1.058"}}, {"species": "CO", "name": "carbon monoxide", "formula": "CO", "smiles": "[C-]#[O+]", "spin": "singlet"}], "notes_on_the_results": {"doubts": ["The methods disagree on the spin of Cr(CO)3: the singlet is lower in r²SCAN-D4 and ωB97M(2). Every value is for the quintet.", "The DFT code warned of Cr(CO)2 in CCSD(T) (reference not lowest), so that method's value is less sure."]}, "run_times": ["search over shapes, conformers and spins, with the learned potential OrbMol-v2, 3 runs (2 to 7 atoms): 11 to 69 s each on 4 vCPUs (AMD EPYC, Intel Xeon).", "PBE0-D3(BJ) relaxations and vibrations, in the DFT code, 3 runs (2 to 7 atoms): 6 to 4,983 s each on 4 vCPUs (AMD EPYC).", "single points in four functionals, with PBE0's charges and bond orders, in the DFT code, 6 runs (2 to 7 atoms): 9 to 397 s each on 4 vCPUs (AMD EPYC).", "CCSD(T) in a triple-zeta basis, and MP2 in a quadruple-zeta one, in the DFT code, 3 runs (5 to 7 atoms): 430 to 821 s each on 8 vCPUs (AMD EPYC, Intel Xeon).", "CCSD(T) in a triple-zeta basis, and MP2 in a quadruple-zeta one, in the DFT code (2 atoms): 3 s on 4 vCPUs (AMD EPYC).", "PBE0-D3(BJ) single points of the two unrelaxed fragments, in the DFT code (5 atoms): 13 s on 4 vCPUs (AMD EPYC)."]}